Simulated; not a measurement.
{"formula": "Sn3GeTe4", "space_group": "R3m", "property": "shifts of the vibrations at Γ with pressure", "method": {"name": "harmonic modes at Γ, from force constants by displacements in r²SCAN+rVV10, in cells with 1% less and more volume, with the shape and atoms relaxed", "program": "The DFT code, with our own scripts for the modes and their slopes", "known_error": "In our tests on 14 insulators without moments, half of 62 measured slopes, all under 10 cm⁻¹ per GPa, were met within 0.4, and nine in ten within 1.1."}, "notes": ["A Grüneisen parameter is −d ln ν/d ln V, and a slope is that times the frequency over the bulk modulus, both at zero pressure and 0 K.", "Under 50 cm⁻¹ neither a Grüneisen parameter nor a slope counts as a value, since a small error in the forces can change them much.", "In our tests, two codes' Grüneisen parameters differed by up to 0.15 for lines above 170 cm⁻¹, and mostly by up to 0.4 for those from 90 to 150, and none under 90 was compared. For a line near 90 cm⁻¹ that pressure softens fast, they were −5.9 and −4.4.", "Polar modes are taken at their transverse frequencies.", "The values leave out spin–orbit coupling.", "The remaining notes are on the crystal's structure and ground state.", "The ground state's two gaps alone don't show whether spin–orbit coupling has inverted the bands.", "With spin–orbit coupling a gap in r²SCAN+rVV10 is usually too narrow, unless the bands are inverted, so it needn't be nearer the real one than the gap without."], "caution": "The crystal's structure or ground state is in some doubt; see the notes after the results.", "structure": {"cell": {"a": 8.819, "c": 11.111}, "sites": [["Sn", "9b", 0.1669, 0.8331, 0], ["Ge", "3a", 0, 0, 0.6442], ["Te", "3a", 0, 0, 0.1822], ["Te", "9b", 0.1613, 0.8387, 0.518]], "relaxed_in": "r²SCAN+rVV10", "starting_structure": "an ordered model of a disordered alloy, made by putting other elements into a structure from the Materials Project or the Crystallography Open Database and relaxing it with the learned potential PET-OMat"}, "values": {"highest_mode_slope_cm-1_per_GPa": -6.1, "highest_mode_gruneisen_parameter": -1.6, "least_gruneisen_parameter_of_modes_from_50_cm-1": -1.6, "modes": [{"frequency_cm-1": 35, "symmetry": "A2", "allowed_in": "neither Raman nor infrared", "gruneisen_parameter": null, "slope_cm-1_per_GPa": null, "kinetic_energy_and_motion": "Sn 83%, Te 17%"}, {"frequency_cm-1": 41, "symmetry": "E", "allowed_in": "Raman and infrared", "gruneisen_parameter": null, "slope_cm-1_per_GPa": null, "kinetic_energy_and_motion": "Sn 71%, Te 29%"}, {"frequency_cm-1": 43, "symmetry": "E", "allowed_in": "Raman and infrared", "gruneisen_parameter": null, "slope_cm-1_per_GPa": null, "kinetic_energy_and_motion": "Sn 49%, Te 41%"}, {"frequency_cm-1": 47, "symmetry": "A1", "allowed_in": "Raman and infrared", "gruneisen_parameter": null, "slope_cm-1_per_GPa": null, "kinetic_energy_and_motion": "Te 51%, Sn 39%"}, {"frequency_cm-1": 50, "symmetry": "E", "allowed_in": "Raman and infrared", "gruneisen_parameter": null, "slope_cm-1_per_GPa": null, "kinetic_energy_and_motion": "Sn 70%, Te 29%"}, {"frequency_cm-1": 60, "symmetry": "A1", "allowed_in": "Raman and infrared", "gruneisen_parameter": -0.6, "slope_cm-1_per_GPa": -0.9, "kinetic_energy_and_motion": "Sn 58%, Te 32%"}, {"frequency_cm-1": 66, "symmetry": "E", "allowed_in": "Raman and infrared", "gruneisen_parameter": 1.7, "slope_cm-1_per_GPa": 3.1, "kinetic_energy_and_motion": "Te 73%, Sn 18%"}, {"frequency_cm-1": 77, "symmetry": "A2", "allowed_in": "neither Raman nor infrared", "gruneisen_parameter": 3.7, "slope_cm-1_per_GPa": 8.0, "kinetic_energy_and_motion": "Te 83%, Sn 17%"}, {"frequency_cm-1": 81, "symmetry": "A1", "allowed_in": "Raman and infrared", "gruneisen_parameter": -0.2, "slope_cm-1_per_GPa": -0.5, "kinetic_energy_and_motion": "Te 57%, Sn 42%"}, {"frequency_cm-1": 83, "symmetry": "E", "allowed_in": "Raman and infrared", "gruneisen_parameter": 2.7, "slope_cm-1_per_GPa": 6.3, "kinetic_energy_and_motion": "Te 71%, Sn 26%"}, {"frequency_cm-1": 91, "symmetry": "A1", "allowed_in": "Raman and infrared", "gruneisen_parameter": 2.4, "slope_cm-1_per_GPa": 5.9, "kinetic_energy_and_motion": "Te 78%, Sn 22%"}, {"frequency_cm-1": 96, "symmetry": "E", "allowed_in": "Raman and infrared", "gruneisen_parameter": 1.2, "slope_cm-1_per_GPa": 3.3, "kinetic_energy_and_motion": "Te 70%, Sn 21%"}, {"frequency_cm-1": 105, "symmetry": "E", "allowed_in": "Raman and infrared", "gruneisen_parameter": -1.5, "slope_cm-1_per_GPa": -4.5, "kinetic_energy_and_motion": "Ge 60%, Te 33%; stretches Ge–Te"}, {"frequency_cm-1": 136, "symmetry": "A1", "allowed_in": "Raman and infrared", "gruneisen_parameter": -1.6, "slope_cm-1_per_GPa": -6.1, "kinetic_energy_and_motion": "Ge 71%, Te 28%; stretches Ge–Te"}], "bulk_modulus_GPa": 36, "percent_change_of_axes_for_1_percent_of_volume": {"a": 0.22, "c": 0.56}}, "ground_state": {"method": "r²SCAN+rVV10", "program": "dft", "energy_above_hull_meV_per_atom": 19, "magnetic_order": "none"}, "notes_on_the_results": {"notes": ["A separate calculation of its harmonic spectrum, by frozen waves, found no imaginary mode at its own wavevectors.", "The remaining notes are on the crystal's structure and ground state.", "In r²SCAN+rVV10, a gap as narrow as this crystal's is often half the real one, or less."]}, "run_times": {"this_property": ["r²SCAN+rVV10 relaxation in a fixed cell, 5 runs (8 atoms, 175 k-points): from 7 s (1 step) to 20 s (5 steps) on 16 vCPUs (AMD EPYC), summing to 61 s.", "r²SCAN+rVV10 finite-difference Γ-point phonons with their ground state, 4 runs (8 atoms): from 97 s (175 k-points) to 4.7 min (686 k-points) on 16 vCPUs (AMD EPYC), summing to 15 min.", "Together these used 4.4 vCPU-hours."]}}